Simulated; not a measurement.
{"formula": "V3B2", "space_group": "P4/mbm", "property": "thermal expansion", "method": {"name": "the quasi-harmonic approximation to first order (Grüneisen's relation), by finite displacements in r²SCAN", "program": "The DFT code for the forces and stresses, with our own scripts for the phonons and their sums", "known_error": "In our test of r²SCAN on 24 metals, mostly elements, the mean coefficient near 300 K was typically 10% from the measured one, and nine in ten were within 27%, while along an axis r²SCAN and PBEsol differed by up to 7 × 10⁻⁶/K in seven metals, and by 17 in a layered one."}, "notes": ["The phonons are frozen waves at 2 special wavevectors, in supercells of up to 20 atoms, with the crystal pulled and pushed by up to 0.8%.", "The modes and the stiffness are kept as at 0 K, so above 300 K a real crystal's coefficient usually rises further than these do.", "The full quasi-harmonic approximation, which lets the crystal soften as it swells and here, as a simplification, takes each frequency as a straight line in the strain, is no surer than the first order.", "The middle third of the modes may mix unlike ones, so its mean frequency may be that of none of them.", "In our test, a finer set of wavevectors typically moved the Grüneisen parameter of a group of modes by under 0.1, but by up to 0.4, and its mean frequency by up to 6%.", "The listed modes are at the volume of 0 K, and their Grüneisen parameters are for pressure from all sides. A single mode's is less sure than a group's, above all at a low frequency.", "In a metal the axes are much less sure than their mean.", "Left out are defects, melting and other changes of phase, and any anharmonicity beyond the modes' shift with strain.", "A mean coefficient is over the directions, and at one temperature unless a range is named. The bulk moduli are Reuss's bound. Those at 0 and 300 K are the static lattice's at those temperatures' volumes, so they have only the softening that comes from swelling. The modes are grouped by frequency, and their Grüneisen parameters are weighted by heat capacity. Those, the thermal pressures and any compliances are at the volume of 0 K with zero-point motion, and the mean coefficient is the thermal pressure over three times the modulus there."], "structure": {"cell": {"a": 5.701, "c": 3.007}, "sites": [["V", "2a", 0, 0, 0], ["V", "4h", 0.1783, 0.6783, 0.5], ["B", "4g", 0.3892, 0.8892, 0]], "relaxed_in": "r²SCAN", "starting_structure": "a measured one from the Crystallography Open Database"}, "values": {"mean_linear_expansion_at_300_K_1e-6_per_K": 5.3, "expansion_by_axis_at_300_K_1e-6_per_K": {"a": 5.6, "b": 5.6, "c": 4.8}, "thermal_pressure_by_axis_at_300_K_MPa_per_K": {"a": 4.4, "b": 4.4, "c": 3.8}, "compliances_at_0_K_per_TPa": {"S11 + S12": 1.68, "S13": -0.48, "S33": 2.37}, "mean_linear_expansion_by_temperature_1e-6_per_K": {"100 K": 1.3, "200 K": 3.8, "300 K": 5.3, "400 K": 6.1, "500 K": 6.6, "700 K": 7.0, "1000 K": 7.3, "1300 K": 7.5}, "mean_linear_expansion_from_300_to_1000_K_1e-6_per_K": 6.8, "fully_quasi_harmonic_expansion_at_300_K_1e-6_per_K": 5.4, "mean_gruneisen_parameter_at_300_K": 1.37, "mean_frequency_by_third_of_the_modes_cm-1": {"lowest": 259, "middle": 375, "highest": 614}, "gruneisen_parameter_by_third_of_the_modes": {"lowest": 1.3, "middle": 1.5, "highest": 1.4}, "part_of_mean_expansion_by_third_of_the_modes_1e-6_per_K": {"lowest": 2.0, "middle": 2.0, "highest": 1.3}, "thermal_pressure_at_300_K_MPa_per_K": 4.2, "zero_point_swelling_percent_of_volume": 0.68, "volume_at_300_K_Å3_per_atom": 9.86, "density_at_300_K_g_per_cm3": 5.88, "static_bulk_modulus_GPa": 269, "bulk_modulus_at_0_K_GPa": 263, "bulk_modulus_at_300_K_GPa": 261, "heat_capacity_at_constant_pressure_at_300_K_J_per_K_mol_atoms": 18.3, "specific_heat_at_300_K_J_per_g_K": 0.524, "electrons_part_of_heat_capacity_J_per_K_mol_atoms": 0.2, "calculated_wavevectors": [{"at": "X", "percent_of_zone": 50.0, "modes_as_cm-1_and_gruneisen_parameter": [[158, 1.1], [158, 1.1], [168, 1.2], [168, 1.2], [250, 1.47], [250, 1.47], [279, 1.21], [279, 1.21], [284, 1.23], [284, 1.23], [303, 1.62], [303, 1.62], [326, 1.3], [326, 1.3], [337, 1.43], [337, 1.43], [352, 1.4], [352, 1.4], [545, 1.58], [545, 1.58], [547, 1.39], [547, 1.39], [556, 1.43], [556, 1.43], [588, 1.58], [588, 1.58], [613, 1.4], [613, 1.4], [750, 1.42], [750, 1.42]]}, {"at": "R", "percent_of_zone": 50.0, "modes_as_cm-1_and_gruneisen_parameter": [[262, 1.15], [262, 1.15], [282, 1.3], [282, 1.3], [294, 1.17], [294, 1.17], [306, 1.21], [306, 1.21], [312, 1.49], [312, 1.49], [312, 1.25], [312, 1.25], [329, 1.71], [329, 1.71], [335, 1.52], [335, 1.52], [359, 1.55], [359, 1.55], [545, 1.45], [545, 1.45], [576, 1.62], [576, 1.62], [581, 1.47], [581, 1.47], [596, 1.23], [596, 1.23], [599, 1.46], [599, 1.46], [737, 1.46], [737, 1.46]]}]}, "measured": ["Measured: density 5.83 g/cm³ (X-ray).", "Measured: density 5.6 g/cm³ (U3Si2 type).", "Measured: volume 10.02 Å³/atom (diffraction)."], "ground_state": {"method": "r²SCAN", "program": "dft", "energy_above_hull_meV_per_atom": 0, "magnetic_order": "none"}, "notes_on_the_results": {"notes": ["The wavevectors were chosen by the learned potentials PET-OMAD and PET-MAD, which give 5.8 and 6.4 × 10⁻⁶/K for the mean coefficient, on structures that the potentials relaxed and DFT didn't. In our tests such a set typically missed a denser one's mean coefficient by 1%, and one time in ten by 4%, and an axis by three times as much.", "No mode at these wavevectors has a negative Grüneisen parameter.", "In DFT the crystal has no imaginary mode at the wavevectors that were calculated for these numbers, near the volume that zero-point motion gives it. The electrons are smeared by 0.25 eV, which can hide an instability that comes from states near the Fermi level. The crystal is stable throughout the zone in the learned potentials PET-OMAD, PET-MAD and PET-OMat, on structures that the potentials relaxed and DFT didn't.", "A separate calculation of its harmonic spectrum, by frozen waves, found no imaginary mode at its own wavevectors."]}, "run_times": {"this_property": ["The learned potential PET-OMAD, relaxation, and quasi-harmonic phonons in supercells (10-atom unit cell): 83 s on 4 vCPUs (Intel Xeon).", "The learned potential PET-MAD, relaxation, and quasi-harmonic phonons in supercells (10-atom unit cell): 2.3 min on 4 vCPUs (Intel Xeon).", "The learned potential PET-OMat, relaxation, and quasi-harmonic phonons in supercells (10-atom unit cell): 82 s on 4 vCPUs (Intel Xeon).", "r²SCAN single point, 14 runs (10 atoms, 576 k-points): 13 to 15 s each on 4 vCPUs (AMD EPYC), summing to 3.3 min.", "r²SCAN single point, 36 runs (20 atoms): from 15 s (128 k-points) to 35 s (150 k-points) on 16 vCPUs (AMD EPYC), summing to 14 min.", "Together these used 4.2 vCPU-hours."]}}